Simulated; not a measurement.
{"formula": "Fe4(P4O13)(PO4)(P2O7)", "space_group": "P-1", "property": "effective masses", "method": {"name": "r²SCAN+U without spin–orbit coupling or phonons, as the bare bands' conductivity masses, averaged over each edge's carriers at 300 K", "program": "The DFT code and BoltzTraP2 26.3.1", "known_error": "Our tests don't cover masses that fail their checks, or that are from a gap under 0.1 eV."}, "notes": ["Carrier masses, by BoltzTraP2 on the DFT code's bands in r²SCAN+U without spin–orbit coupling, whose gap is 0.07 eV. They are averaged over the carriers in all of a band edge's valleys at 300 K, with one relaxation time. Below, k is in the reciprocal axes of the conventional cell. The figures in these notes are only a guide, and aren't given as values.", "Values are capped at 50 mₑ. A heavier mass is only rough, and the interpolation's noise can make it far too light.", "These masses can depend strongly on the U, and with the same U two codes differed by a quarter in one of our tests. Real carriers in such a crystal may hop as small polarons, which are left out.", "The remaining notes are on the crystal's structure and ground state.", "In our tests on oxides, the gap in r²SCAN with a U missed measured ones by 0.5 eV on average, and was about as often too wide as too narrow.", "r²SCAN+U can choose the wrong magnetic order, or give one to a crystal that really has none."], "caution": "Some of these results are doubtful; see the notes after them.", "structure": {"cell": {"a": 10.224, "b": 10.208, "c": 10.637, "alpha": 108.47, "beta": 111.65, "gamma": 104.99}, "sites": [["Fe", "2i", -0.0009, 0.4046, 0.2373], ["Fe", "2i", 0.0138, 0.168, 0.3864], ["Fe", "2i", 0.4861, 0.3268, 0.9124], ["Fe", "2i", 0.5011, 0.1206, 0.4234], ["P", "2i", 0.2284, 0.6772, 0.615], ["P", "2i", 0.2426, 0.4653, 0.7416], ["P", "2i", 0.249, 0.1083, 0.9751], ["P", "2i", 0.2522, 0.0376, 0.5484], ["P", "2i", 0.2652, 0.2755, 0.2653], ["P", "2i", 0.3041, 0.5584, 0.2373], ["P", "2i", 0.3096, 0.8768, 0.0656], ["O", "2i", 0.1121, 0.0005, 0.8219], ["O", "2i", 0.118, 0.7152, 0.6742], ["O", "2i", 0.1289, 0.4843, 0.1634], ["O", "2i", 0.1326, 0.4946, 0.7984], ["O", "2i", 0.133, 0.2808, 0.2976], ["O", "2i", 0.1377, 0.7776, 0.9614], ["O", "2i", 0.1358, 0.8997, 0.5399], ["O", "2i", 0.1402, 0.5617, 0.4509], ["O", "2i", 0.1464, 0.0617, 0.4219], ["O", "2i", 0.165, 0.3245, 0.5924], ["O", "2i", 0.183, 0.1567, 0.0897], ["O", "2i", 0.3148, 0.6065, 0.7146], ["O", "2i", 0.338, 0.1722, 0.705], ["O", "2i", 0.3517, 0.9365, 0.2314], ["O", "2i", 0.3495, 0.0255, 0.0362], ["O", "2i", 0.3531, 0.253, 0.9924], ["O", "2i", 0.3565, 0.5738, 0.1264], ["O", "2i", 0.36, 0.4362, 0.2857], ["O", "2i", 0.3602, 0.8205, 0.6557], ["O", "2i", 0.3739, 1.0007, 0.5083], ["O", "2i", 0.3815, 0.7047, 0.3817], ["O", "2i", 0.3752, 0.2318, 0.3605], ["O", "2i", 0.3846, 0.4746, 0.8692], ["O", "2i", 0.4132, 0.8051, 0.0335]], "relaxed_in": "r²SCAN+U (U = 2.5 eV on Fe)", "starting_structure": "a calculated one from the Materials Project"}, "values": {"electron_mass_mₑ": null, "hole_mass_mₑ": null}, "ground_state": {"method": "r²SCAN+U", "program": "dft", "energy_above_hull_meV_per_atom": 29, "magnetic_order": "ferrimagnetic", "kind_of_order_is_decided_in_this_method": false}, "notes_on_the_results": {"notes": ["Electrons, whose edge lies at a point near k = (−0.13, 0.37, 0.21): 23.1 mₑ at 8° from [011], 46.9 at 13° from [101] and 1900 at 2° from [110], with a harmonic mean of 46.1. Their density-of-states mass, that of one band with both spins which would hold as many carriers as all their valleys do, is 8.23 mₑ. At the edge's own wavevector, the next band of its spin lies 2.62 eV higher. Among the states within 0.1 eV of the edge, that vertical distance falls to about 2.57 eV. The other spin's edge lies about 0.38 eV higher.", "Holes, whose edge lies at a point near k = (−0.13, 0.37, 0.21): 12.8 mₑ at 8° from [111], 58 at 14° from [1−10] and 99 at 15° from [11−1], with a harmonic mean of 28.5. Their density-of-states mass, that of one band with both spins which would hold as many carriers as all their valleys do, is 7.66 mₑ. At the edge's own wavevector, the next band of its spin lies 0.07 eV lower. Among the states within 0.1 eV of the edge, that vertical distance falls to about 0.01 eV. The other spin's edge lies about 0.09 eV lower.", "With a gap under 0.1 eV the masses are unsure, since a slight error in the levels could close it, or change a light mass greatly.", "The remaining notes are on the crystal's structure and ground state.", "The magnetic order is undecided, since the lowest states are too close to rank with confidence.", "In its magnetic order, a distortion shifts atoms by up to 0.10 Å, which is averaged out in the structure that is given."]}, "run_times": {"this_property": ["r²SCAN+U single point with band energies, 7 runs (70 atoms, 128 k-points, spin-polarised): from 3.9 min (bands at 2 k-points) to 25 min (bands at 180 k-points) on 16 vCPUs, summing to 1.9 h.", "BoltzTraP2, band interpolation and Boltzmann transport (70 atoms, 22 bands, 184 irreducible k-points): 4 s on 4 vCPUs (AMD EPYC).", "Together these used 30 vCPU-hours."]}}